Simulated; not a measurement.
{"formula": "BaPd4BiAs2", "space_group": "P4/mmm", "property": "electric field gradients and quadrupole couplings", "method": {"name": "r²SCAN", "program": "dft", "known_error": "In our tests on 74 crystals, 83 quadrupole couplings of various elements lay typically 10% from the measured ones, and within 25% four times in five, though small ones can be far off."}, "notes": ["The gradients are for atoms at rest. Vzz is the tensor's principal value of largest size. A coupling is the size of eQVzz/h, for the isotope's tabulated quadrupole moment Q (Stone, IAEA, INDC(NDS)-0833, 2021, and for Bi arXiv:2503.19488). The gradients are calculated with harder PAW data than usual, which can change the gradients at elements other than Bi by about a tenth.", "Spin–orbit coupling is left out, which can move the gradients at and beside Bi. In our tests it moved some heavy elements' by next to nothing, and Bi's in Bi₂Se₃ by over half."], "caution": "Some of these results are doubtful; see the notes after them.", "structure": {"cell": {"a": 4.284, "c": 9.734}, "sites": [["Ba", "1a", 0, 0, 0], ["Pd", "4i", 0, 0.5, 0.3129], ["Bi", "1b", 0, 0, 0.5], ["As", "2h", 0.5, 0.5, 0.1873]], "relaxed_in": "r²SCAN", "starting_structure": "a calculated one from the Alexandria database"}, "values": {"sites": {"Ba": {"Vzz_1e21_V_per_m2": -6.52, "asymmetry": 0.0, "isotope": "137Ba", "quadrupole_coupling_size_MHz": 37.2, "highest_NQR_line_MHz": 18.6}, "Pd": {"Vzz_1e21_V_per_m2": null}, "Bi": {"Vzz_1e21_V_per_m2": 8.23, "asymmetry": 0.0, "Vzz_axis": "along c", "isotope": "209Bi", "quadrupole_coupling_size_MHz": 84.0, "highest_NQR_line_MHz": 14.0}, "As": {"Vzz_1e21_V_per_m2": -2.85, "asymmetry": 0.0, "isotope": "75As", "quadrupole_coupling_size_MHz": 21.4, "highest_NQR_line_MHz": 10.7}}}, "ground_state": {"method": "r²SCAN", "program": "dft", "energy_above_hull_meV_per_atom": 90, "magnetic_order": "none"}, "notes_on_the_results": {"notes": ["In 10²¹ V/m², Vzz comes out as +4.78 (asymmetry 0.85) at Pd. That isn't given as a value, since it's what is left of large parts that cancel, on which our codes have disagreed.", "By Löwdin's projections, Bi's p orbital along the axis of Vzz holds 1.02 electrons, and the two across it 1.07 each on average. These counts move charge from anions to cations, so they compare only between sites with like neighbours, and to about 0.03 electron. In our tests an imbalance of under 0.2 electron followed the gradient poorly.", "At Ba and As, a coarser mesh of k-points may change the gradient by up to a quarter, or by 0.04 × 10²¹ V/m² where it is small.", "Where the asymmetry is near 1, Vzz's sign and axis say little."]}, "run_times": {"this_property": ["r²SCAN single point with electric field gradients (8 atoms, 2,250 k-points, 800 eV cutoff): 23 s on 16 vCPUs (AMD EPYC).", "r²SCAN single point with electric field gradients (8 atoms, 1,024 k-points, 800 eV cutoff): 61 s on 4 vCPUs (Intel Xeon).", "r²SCAN single point (8 atoms, 486 k-points): 37 s on 4 vCPUs (Intel Xeon).", "Together these used 13 vCPU-minutes."]}}